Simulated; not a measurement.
{"film": "amorphous InGaZnO₄ of low density (5.53 g/cm³)", "defect": "one added H", "series": "Added H atoms in amorphous InGaZnO₄ of low density (5.53 g/cm³), from site to site", "method": "Plane-wave PAW DFT in our DFT code, at the one k-point (¼, ¼, ¼) and at the film's own fixed lattice. r²SCAN found the structures, with the middle of a smooth cutoff at 330 eV in the searches and then at 540 eV. HSE06, DD-PBE0 and HISS are single points at those structures, at 510 eV. DD-PBE0 has 1/ε∞ = 0.292 of exact exchange, by the film's calculated ε∞, and HISS is a double range-separated hybrid. An even number of electrons was relaxed without spin, and then tested for a lower magnetic state in r²SCAN, but in the hybrids only at saddles with a narrow gap. \"HSE06, relaxed\" is no single point, but has each structure converged again in HSE06. At each charge DFT relaxed starting structures about the site, and for a full shell that stayed there a learned potential proposed more. The lowest form at the site was taken, which needn't be the lowest in the cell. Where hops were searched, it then settled, step by step, into any lower minimum that it reaches with its electrons kept, either over less than 0.2 eV or, if that minimum is no hop away, by a way no higher than its lowest hop. Values are for the settled form unless they say otherwise. H was searched throughout one sphere, of radius 3.5 Å about an O, so its forms lie at different places. At +1 it's a hydroxyl. At −1 it was searched as H⁻ on metal, and separately as a hydroxyl beside two electrons that metals trap within 4.2 Å of the H, and a level takes the lower of those in each method unless it says otherwise. That second search mostly began by drawing two metals together as the O between them made way. It had no learned potential, hops or settling, so how fast its form arises is unknown, and charge 0 wasn't started from it. A formation energy has the Fermi level at the conduction edge, counts O from ½O₂ and H from ½H₂ at rest, and has Kumagai and Oba's correction for a charge's images. A level (q/q′) is the Fermi level at which those charges tie. Levels are counted from the same method's conduction edge in the perfect cell, with its atoms at rest, so a negative one is in the gap and a positive one in the band. That edge is at Γ, from a 2×2×2 mesh. Electrons that spread over more than a quarter of the atoms are the band's, and give no value. Atoms' shares and charges, lengths and harmonic wavenumbers are r²SCAN's. A free energy adds the ideal gas and three modes for each atom that comes or goes, and no other change in the film's vibrations or edges. To see whether the glass itself had relaxed, each full shell's form was undone, with any missing O put back in the best of up to 25 holes. A form one hop away wasn't, and may include such a gain. It's the end of one of the lowest few hops, and others may end lower. In, Ga and Zn count as bonded to O within 2.65, 2.35 and 2.5 Å, and to H within 2.45, 2.2 and 2.25. A bond to O is broken or made if it passes that by 0.15 Å on both sides. Coordinates are in Å from the O, the vacant site, the H or the middle of two H.", "film's_making": "The film is modelled by 8 cubic, periodic and stoichiometric cells of 168 atoms, with no surface and no hydrogen of their own. A learned potential cooled each from a melt, at 10 K/ps from 1,900 to 700 K, in a swollen box that it then released, which left it less dense, with wider voids. r²SCAN relaxed the cells to zero pressure, though a cube keeps a shear stress of about 1 GPa, and aged them: it put a vacancy (neutral, and +2) or a proton at each O, or a hydride beside each metal atom, relaxed, undid that and relaxed again, and kept any form that was over 0.04 eV lower with no O–O or metal–metal bond. A wider search can still find lower ones. A sputtered or ALD film isn't made so, and its structure may differ.", "known_errors": "At 34 sites r²SCAN's search was repeated with twice the effort and another seed. Of their 60 forms, 49 kept their energy within 0.05 eV. Seven came out lower, by up to 0.4 eV (about 30% of r²SCAN's gap), and four higher, by up to 0.75. Forms in five compositions were relaxed again in cells eight times as large, in r²SCAN at the lower cutoff and with no new search. Some bare vacancies then gave their electrons to the band, and fell by 0.4 to 1.5 eV (30% of r²SCAN's gap or more), so the small cell can hold forms that a film wouldn't. They were all three neutral ones whose filled level lay within 0.3 eV of the conduction edge, three of 13 from there to 0.7, and seven of nine at +1 within 0.6, but none of 13 deeper forms. With electrons kept at the defect, 39 levels moved by 0.05 eV (root mean square; 4% of that gap), and 81 formation energies by 0.06, but 20 others, in which more than five atoms move over 0.5 Å, by 0.18 (15%). At the same structures, 16 r²SCAN levels differed in VASP by 0.04 eV, and 40 formation energies by 0.07 (root mean squares; 3 and 5% of the gap). From each method's conduction edge, 29 levels lay on average 0.57 eV higher in r²SCAN than in the RPA with G₀W₀'s edge, and 0.40 higher in HSE06 (19 and 14% of G₀W₀'s gap). DD-PBE0's and HISS's differed from the RPA's by 2 and 5% of it (root mean squares), though their gaps are 17% wider. Those tests were made before the hydroxyl was searched at −1. With about twice the starts its energy stayed within 0.05 eV at 17 of 24 sites, fell at six, by up to 0.3 eV (about 25% of r²SCAN's gap), and rose at one, by 0.4. A site then also starts from the whole cell's other minima, which lowered about one in eight, by a median of 0.3 eV and up to 1.2. Others may be missed by as much. In cells eight times as large, 20 forms with two electrons trapped beside one H were relaxed again too. Five of the nine whose filled level lay over r²SCAN's conduction edge or within 0.3 eV of it gave them to the band, but none of 11 deeper ones. With their electrons kept, their levels moved by 0.05 eV (root mean square; 3% of r²SCAN's gap). With the hydroxyl, 13 r²SCAN levels differed in VASP by 0.02 eV (2% of the gap), and 11 lay on average 0.57 eV over the RPA's, HSE06's 0.36 over, DD-PBE0's 0.04 under and HISS's 0.06 over (19, 12, 1 and 2% of G₀W₀'s gap). The correction for images puts its whole charge at the H, which by a model of two point charges lowers its level by about 0.02 eV.", "lab_check": "We found no measured thermodynamic level or formation energy of this defect in an amorphous film, so those and their trends with composition are unchecked. r²SCAN and HSE06 make H a shallow donor in crystalline ZnO, In₂O₃ and β-Ga₂O₃, as H or muonium is observed to be, while DD-PBE0 and HISS put its (+1/−1) level 0.3 eV under β-Ga₂O₃'s conduction edge. In dense amorphous InGaZnO₄ each method makes the lowest H⁺ stabler than the lowest H⁻ up to the conduction edge, in all eight cells, and in HSE06 no neutral atom was stable at any of 58 sites, as measured carriers and muons imply. A hydroxyl beside two trapped electrons, which was searched after that check, is stabler than the cell's lowest H⁺ at the edge in one of them in DD-PBE0 and HISS, and in none in r²SCAN or HSE06. With no bar set, H⁻'s filled level there (at the 50 or so sites where it stood out from the valence band) was on average 27% shallower in HSE06 than a measured state that grows with H but may be OH's, and 3 to 6% deeper in HISS and DD-PBE0. Five of hydrogen's harmonic wavenumbers in crystalline ZnO and In₂O₃ were 5.3% from measured ones in r²SCAN (root mean square, with the stretches' anharmonicity taken out), which just misses our bar of 5%. HSE06's gap of amorphous InGaZnO₄ is 21% under measured ones, and DD-PBE0's and HISS's are 8 to 9% over.", "cell": {"atoms": "In24 Ga24 Zn24 O96", "side_Å": 13.19, "film's_density_g/cm³": 5.53}, "site": "cell 8, site 127, an O that was chosen at random, apart from its cell's others", "cell's_gap_eV": {"r²SCAN": 1.25, "HSE06": 2.37, "DD-PBE0": 3.49, "HISS": 3.29, "HSE06, relaxed": 2.42}, "calculated_static_permittivity_in_the_correction": 11.0, "charges": [{"charge": "+1", "starting_structures": "58, of which 12 went to another place or bonding", "hydrogen_is": "a hydroxyl", "hydrogen": [{"nearest_O_Å": 0.977, "next_O_Å": 2.0, "between_those_O_Å": 2.84, "nearest_O's_metals": "In at 2.18 Å (5 O), In at 2.30 Å (5 O), In at 2.35 Å (6 O)", "Bader_charge_e": 0.6}], "from_the_chosen_site_Å": 3.44, "film's_change": {"furthest_move": "In by 1.32 Å", "move_over_0.5_Å": "1 In, 2 Zn and 2 O", "bonds_broken": "2 In–O and 1 Zn–O", "bonds_made": "2 In–O and 1 Zn–O"}, "atoms_within_3.5_Å_xyz": "H 0.00 0.00 0.00; O -0.66 -0.53 0.50; O 1.20 1.59 0.15; O -0.12 -0.42 -2.09; In -2.18 0.96 0.98; In -1.89 -1.19 -1.32; In 0.80 -1.68 1.93; O 2.08 -1.74 0.30; Ga 1.01 1.67 2.01; O -1.60 2.19 -0.71; Ga 0.18 2.67 -0.95; In 1.92 -1.19 -1.75; O -0.82 1.83 2.34; O 1.58 0.14 2.79; O -3.48 -0.23 -0.22", "H's_wavenumbers_cm⁻¹": [3523, 1052, 786], "formation_energy_eV": {"r²SCAN": -0.63, "HSE06": -0.37, "DD-PBE0": 0.1, "HISS": 0.0, "HSE06, relaxed": -0.33}, "of_which_the_images'_correction_in_r²SCAN_eV": 0.1, "to_add_for_a_free_energy_eV": {"for its H, against 0.05 bar of H₂": {"100 °C": 0.45}}}, {"charge": "0", "searched_without": "any start from the hydroxyl beside trapped electrons, which with one electron may be a form too, and the lowest", "starting_structures": "2, of which 2 gave electrons to the conduction band", "no_form": "r²SCAN found none here, and the hybrids weren't tried."}, {"charge": "−1", "searched_as": "H⁻ on metal", "starting_structures": "45, of which 7 went to another place or bonding and 9 gave electrons to the conduction band", "hydrogen_is": "H on metal", "hydrogen": [{"nearest_O_Å": 2.633, "its_metals": "In at 1.84 Å (5 O), In at 2.30 Å (5 O)", "Bader_charge_e": -0.46}], "from_the_chosen_site_Å": 3.27, "film's_change": {"furthest_move": "Zn by 0.77 Å", "move_over_0.5_Å": "1 Zn", "bonds_made": "1 Zn–O"}, "atoms_within_3.5_Å_xyz": "H 0.00 0.00 0.00; In 1.12 -1.40 -0.40; In -1.23 -0.63 1.84; O -0.03 -2.34 1.21; O -0.44 2.63 -0.16; O -2.43 -1.48 0.41; O 2.62 -0.76 1.00; O 1.83 -0.36 -2.25; O 0.44 0.11 3.01; O -0.13 -2.71 -1.61; O -1.87 1.34 2.20; O -0.86 1.07 -2.91; Ga -0.31 2.56 -1.97; Zn -2.20 2.59 0.63", "H's_wavenumbers_cm⁻¹": [1428, 770, 588], "highest_filled_Kohn–Sham_level_with_over_8%_on_H,_where_near_or_over_the_valence_edge_eV": {"r²SCAN": -1.22, "HSE06": -2.12, "DD-PBE0": -3.19, "HISS": -2.91, "HSE06, relaxed": -2.18}, "formation_energy_eV": {"r²SCAN": 0.96, "HSE06": 0.76, "DD-PBE0": 0.27, "HISS": 0.35, "HSE06, relaxed": 0.73}, "of_which_the_images'_correction_in_r²SCAN_eV": 0.14, "to_add_for_a_free_energy_eV": {"for its H, against 0.05 bar of H₂": {"100 °C": 0.29, "250 °C": 0.41}}}, {"charge": "−1", "searched_as": "a hydroxyl beside two trapped electrons", "starting_structures": "100, of which 35 gave electrons to the conduction band, 4 trapped their charge elsewhere in the film and 26 went to another place or bonding", "hydrogen_is": "a hydroxyl", "hydrogen": [{"nearest_O_Å": 0.982, "next_O_Å": 1.77, "between_those_O_Å": 2.71, "nearest_O's_metals": "In at 2.20 Å (4 O), In at 2.38 Å (6 O), In at 2.50 Å (5 O)", "Bader_charge_e": 0.6}], "trapped_electrons": {"of_the_highest_filled_level": "In with 4 O has 17% (and gains 0.55 e), In with 4 O has 17% (and gains 0.58 e)", "closest_of_those_metals": "In–In at 2.80 Å, against 3.06 in the perfect film"}, "from_the_chosen_site_Å": 3.01, "film's_change": {"furthest_move": "O by 2.24 Å", "move_over_0.5_Å": "5 O and 1 In", "bonds_broken": "4 In–O", "bonds_made": "2 In–O and 1 Ga–O"}, "atoms_within_3.5_Å_xyz": "H 0.00 0.00 0.00; O -0.06 -0.88 0.43; O 0.09 1.20 -1.31; Ga 1.47 0.11 -1.88; In -2.41 -0.77 0.73; O 2.64 -0.25 -0.51; O -2.25 -0.66 -1.42; In 1.89 -1.74 0.99; Ga 0.66 2.73 -0.40; In -0.91 -2.24 -1.49; O 0.44 2.57 1.41; O 0.81 -1.55 -2.42; O -2.48 1.27 1.19; Zn -1.82 1.06 -2.19", "H's_wavenumbers_cm⁻¹": [3369, 1080, 812], "trapped_electrons'_Kohn–Sham_level_eV": {"r²SCAN": -0.97, "HSE06": -1.69, "DD-PBE0": -2.69, "HISS": -2.31}, "formation_energy_eV": {"r²SCAN": 0.57, "HSE06": 0.31, "DD-PBE0": -0.09, "HISS": 0.2}, "of_which_the_images'_correction_in_r²SCAN_eV": 0.13, "relaxed_at_+1,_in_r²SCAN_at_the_lower_cutoff": {"over_the_form_given_at_+1_eV": 1.0, "film's_furthest_atom_from_its_first_place_Å": 1.23}}], "level_(+1/−1)_from_the_conduction_edge_eV": {"r²SCAN": 0.6, "HSE06": 0.34, "DD-PBE0": -0.1, "HISS": 0.1}, "that_level_with_each_form_at_−1_eV": {"searched as H⁻ on metal": {"r²SCAN": 0.79, "HSE06": 0.57, "DD-PBE0": 0.09, "HISS": 0.18, "HSE06, relaxed": 0.53}, "searched as a hydroxyl beside two trapped electrons": {"r²SCAN": 0.6, "HSE06": 0.34, "DD-PBE0": -0.1, "HISS": 0.1}}, "stable_charge_at_the_conduction_edge,_before_any_hop": {"r²SCAN": "+1", "HSE06": "+1", "DD-PBE0": "−1", "HISS": "+1"}, "those_methods_agree_on_it": false, "notes": ["At charge +1, the film doesn't go back once the defect is undone, but in r²SCAN stays 0.14 eV over where it began.", "In the second form at −1, relaxing in HSE06 led to another structure, with a move of 1.5 Å, so that has no value.", "In the second form at −1, the film doesn't go back once the defect is undone, but in r²SCAN stays 0.14 eV over where it began."], "note_on_the_runs": "A run of rough relaxations has up to four, with the time of all and the steps of the longest.", "run_times": ["rough r²SCAN relaxations of a search, in our DFT code, 33 runs (168 to 169 atoms): 42 to 783 s each on 8 vCPUs (AMD EPYC).", "relaxations with a learned potential, and not DFT, 2 runs (169 atoms): 4 s each on one shared H100.", "r²SCAN relaxation and single point, in our DFT code, 7 runs (168 to 169 atoms): 158 to 475 s each on 8 vCPUs (AMD EPYC, Intel Xeon).", "single points in HSE06, DD-PBE0, HISS, with the search for lower states, in our DFT code, 3 runs (168 to 169 atoms): 47 to 68 s each on one H200.", "HSE06 relaxation and single point, in our DFT code, 3 runs (168 to 169 atoms): 22 to 33 s each on one H200.", "r²SCAN force constants by finite differences, in our DFT code, 3 runs (169 atoms): 270 to 1,074 s each on 8 vCPUs (AMD EPYC, Intel Xeon).", "the molecule H₂ in each method, in our DFT code (2 atoms): 53 s on one H200.", "rough r²SCAN relaxations of a search, in our DFT code, 27 runs (168 to 169 atoms): 221 to 2,186 s each on 4 vCPUs (AMD EPYC, Intel Xeon).", "single points in HSE06, DD-PBE0, HISS, with the search for lower states, in our DFT code (169 atoms): 70 s on one H100.", "HSE06 relaxation and single point, in our DFT code (169 atoms): 53 s on one H100.", "single points in r²SCAN, HSE06, DD-PBE0, HISS, with the search for lower states, in our DFT code (168 atoms): 132 s on one H200.", "single points in HSE06, with the search for lower states, in our DFT code (168 atoms): 52 s on one H200."]}